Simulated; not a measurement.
{"formula": "YAlO3", "space_group": "Pnma", "property": "point defect", "of": {"defect": "interstitial Al"}, "method": {"name": "DD-RSH-CAM supercell at one k-point, with the atoms relaxed from where r²SCAN left them after a search in PBEsol, and corrected for its size, with r²SCAN's changes of energy in a larger supercell of 200 atoms", "program": "VASP 6.6.1, with our DFT code for the band gap and the permittivities, and pydefect 0.10.1 for the correction", "known_error": "This sort of defect wasn't checked systematically, but donors' levels deeper than 0.1 eV were 0.4 eV from measured ones on average, and anion vacancies' 0.2 eV; those tests had no larger supercell and no relaxation in the hybrid."}, "notes": ["Charges from +3 to +1 were calculated, in a supercell of 80 atoms whose images lie 10.4 Å apart. There, at one mean-value k-point, away from Γ, VASP relaxed 17 defect structures with PBEsol, and then, with r²SCAN, the best at each charge that the defect held. A relaxation stops, often at its first step in the second functional, once it is predicted to gain under 4 meV more in the first or 8 meV in the second, and that gain is counted. One that runs out of steps may have up to 50 meV left. The size correction (after Kumagai and Oba) uses a static permittivity of 16.2 to 17.6 by axis.", "Each charge's spin was chosen at a k-point that splits degenerate levels, and in PBEsol unless another came close there, so a higher one may be the true one. Only its likeliest places were calculated, so a lower one may have been missed. Only the nearest neighbours are listed, so longer bonds may be left out.", "The remaining notes are on the crystal's structure and ground state.", "The gap in r²SCAN is typically 20 to 30% too narrow, by our tests."], "caution": "Some of these results are doubtful; see the notes after them.", "structure": {"cell": {"a": 5.326, "b": 7.378, "c": 5.18}, "sites": [["Y", "4c", 0.0528, 0.25, 0.4879], ["Al", "4a", 0, 0, 0], ["O", "4c", 0.4783, 0.25, 0.584], ["O", "8d", 0.2066, 0.5443, 0.7063]], "relaxed_in": "r²SCAN", "starting_structure": "a calculated one from the Materials Project"}, "values": {"host_band_gap_eV": 8.94, "stable_charges": [3, 2, 1, 0], "further_charges_may_be_stable": true, "transition_levels": [{"charges": "+3/+2", "above_valence_band_eV": 5.79, "below_conduction_band_eV": 3.15}, {"charges": "+2/+1", "above_valence_band_eV": 5.83, "below_conduction_band_eV": 3.1}, {"charges": "+1/0", "above_valence_band_eV": null, "below_conduction_band_eV": null}], "capture_of_a_carrier": {"charge_before": 2, "captures": "hole", "zero_phonon_line_eV": 5.79, "relaxation_energy_eV": 2.12, "mean_phonon_energy_meV": null, "huang_rhys_factor": null, "classical_barrier_to_nonradiative_capture_eV": null, "emission_peak_if_radiative_eV": 3.66, "emission_width_at_300_K_eV": 0.89}}, "ground_state": {"method": "r²SCAN", "program": "our DFT code", "energy_above_hull_meV_per_atom": 0, "magnetic_order": "none"}, "notes_on_the_results": {"notes": ["VASP then relaxed the perfect cell and three of the defect's structures in DD-RSH-CAM, on the same lattice. The perfect cell's atoms moved by up to 0.02 Å, which gained 0.07 eV, and the defect's structures were given the same moves beforehand. The valence-band top is the perfect cell's highest level, moved by r²SCAN's step from its k-point to the true top. The gap of 8.94 eV is DD-RSH-CAM's by our DFT code on r²SCAN's structure, plus the 0.09 eV by which relaxing widened it at the cell's k-point. DD-RSH-CAM's share of exact exchange falls from 100% at short range to 26% at long range, which is the inverse of the crystal's electronic permittivity, and is half way between at 0.3 Å.", "With r²SCAN, VASP also relaxed the states that are stable or nearly so in a larger supercell, of 200 atoms whose images lie 13.8 Å apart, and corrected them likewise. That changed their energies by +0.06 eV at +3, +0.14 eV at +2 and −0.01 eV at +1. DD-RSH-CAM wasn't run in that cell, and its energies at those charges are given the same changes. A still larger cell might move a level by up to as much again, either way.", "As the Fermi level rises through the gap, the defect's charge goes from +3 to +2, then +1, then 0. (+3/+2) lies 5.79 eV above the valence-band top and 3.15 eV below the conduction-band bottom. (+2/+1) lies 5.83 eV above the valence-band top and 3.10 eV below the conduction-band bottom. (+1/0) isn't settled: at a charge of 0, its electron might trap itself in so polar a crystal, and no distortion that would trap it was calculated. It isn't known whether the defect can turn negative.", "Counting from the valence-band top, the study from r²SCAN's energies, in HSE06's gap of 7.4 eV, has (+3/+2) at 4.70 eV; (+2/+1) at 4.89 eV; (+1/0) not settled. That puts (+3/+2) 2.66 eV and (+2/+1) 2.47 eV below HSE06's conduction-band bottom.", "At a charge of +3, it has 4 O at 1.70 to 1.73 Å. At a charge of +2, with one unpaired electron and 60% of the atoms' spin on one Y, it has 5 O at 1.78 to 2.12 Å, and one Y atom has moved 1.1 Å away from it. At a charge of +1, it has 3 O at 1.77 to 1.86 Å, and one Y atom has moved 1.1 Å away from it.", "The defect's own relaxation in DD-RSH-CAM gained 0.05 eV at +3, 0.05 eV at +2 and 0.06 eV at +1.", "At a charge of +2 the defect can capture a hole from the valence-band top, which frees 5.79 eV. The atoms then rearrange, by 27.3 amu^½ Å in mass-weighted distance, and give 2.12 eV to phonons, so the emission peaks at 3.66 eV. Of that relaxation, 0.44 eV is the correction for the cell's size, mostly for the ions' polarisation beyond it. The motion and its forces are only those within the cell. An atom moves by 1.5 Å or more, so that distance is too long if a like site lies nearer. By the forces that set off that motion, the phonons' mean energy is 51 meV, and so the Huang–Rhys factor is 41. That makes the band 0.78 eV wide at half its height in the cold, and 0.89 eV at 300 K. The two states' parabolas cross 1.6 eV up, which is the classical barrier to capture without light. Any error in DD-RSH-CAM's gap passes into these energies. One pair of parabolas doesn't describe so long a move, so the phonons' energy, the Huang–Rhys factor and the barrier can't be trusted. This hybrid's light wasn't checked against measurement.", "The charge +2 is stable by only 0.02 eV, which is within this method's error, so it may not be stable at all. In our tests on nine oxides of Zn, Cd or main-group metals, DD-RSH-CAM's gap was always wider than the measured one, by 0.7 eV on average. So this gap may be too wide, and levels may lie nearer one edge or both than is given."]}, "run_times": {"this_property": ["Our DFT code, r²SCAN DFPT permittivity and Born charges with their ground state (20 atoms, 54 k-points, further k-points of its own for the field's response): 7 s on 16 vCPUs (AMD EPYC).", "Our DFT code, RPA@r²SCAN dielectric matrix at one q-point with its ground state (20 atoms, 4 k-points, 849 empty bands, 150 eV screening cutoff): 30 s on 16 vCPUs (Intel Xeon).", "Our DFT code, DD-RSH-CAM single point (20 atoms, 24 k-points): 16 s on 16 vCPUs (AMD EPYC).", "Our DFT code, DD-RSH-CAM's screened stand-in single point with band energies (20 atoms, 24 k-points, bands at 6 k-points): 65 s on 16 vCPUs (AMD EPYC).", "Our DFT code, r²SCAN single point (20 atoms, 54 k-points): 7 s on 4 vCPUs (Intel Xeon 6975P-C).", "Our DFT code, HSE06 single point with band energies (20 atoms, 24 k-points, bands at 6 k-points): 25 s on 16 vCPUs (Intel Xeon 6975P-C).", "Our DFT code, r²SCAN single point with band energies (20 atoms, 96 k-points, bands at 4 k-points): 18 s on 4 vCPUs (Intel Xeon Platinum 8488C).", "Our DFT code, r²SCAN DFPT Γ-point phonons, permittivity and Born charges with their ground state (20 atoms, 54 k-points, further k-points of its own for the field's response): 4 s on one H100 GPU.", "pydefect, finite-size charge corrections, 28 runs: 2 to 3 s each on 4 vCPUs, summing to 67 s.", "Its runs, timed or not, include those on the perfect crystal, and the semilocal search for the defect's structures."]}}